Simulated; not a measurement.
{"formula": "Ti4ZnAlC2", "space_group": "P-6m2", "property": "relaxed structure and formation energy", "method": {"name": "r²SCAN", "program": "dft", "known_error": "On alloys and other crystals with few anions or none in our tests, it missed measured formation enthalpies by 0.05 eV per atom and volumes by 1.5% on average. Its competing phases and elements may have used any of our builds. Put on one zero, their energies agreed within 0.13 meV per atom in nine of ten, but about one magnetic run in fifty ended in another state."}, "notes": ["A learned potential took the relaxation's first steps, and DFT finished it. No distortion of lower symmetry was looked for, except any that an order of spins or orbitals brings, so the crystal may be unstable against one.", "The hull is built from a list of measured and predicted phases of these elements, in the same method. Most of those were relaxed by a learned potential and then loosely by DFT, which in a few left the potential's cell as it was.", "In our tests the cohesive energies of 22 transition metals missed by 0.4 eV per atom on average, and a compound carries its elements' errors in proportion.", "The states at the Fermi level are averaged over about 0.1 eV.", "A label such as Ti1 counts that element's sites, in the structure's order.", "Our list of phases has no other structure of this formula, so none was compared."], "structure": {"cell": {"a": 3.048, "c": 13.689}, "sites": [["Ti", "2g", 0, 0, 0.3333], ["Ti", "2h", "1/3", "2/3", 0.165], ["Zn", "1a", 0, 0, 0], ["Al", "1d", "1/3", "2/3", 0.5], ["C", "2i", "2/3", "1/3", 0.2488]], "relaxed_in": "r²SCAN", "before_relaxation": {"source": "a calculated one from the Open Quantum Materials Database", "space_group": "P-6m2", "cell": {"a": 3.059, "c": 13.721}, "sites": [["Ti", "2g", 0, 0, 0.3341], ["Ti", "2h", "1/3", "2/3", 0.1655], ["Zn", "1a", 0, 0, 0], ["Al", "1d", "1/3", "2/3", 0.5], ["C", "2i", "2/3", "1/3", 0.2494]]}}, "values": {"formation_energy_eV_per_atom": -0.703, "energy_above_hull_meV_per_atom": 33, "cohesive_energy_eV_per_atom": 5.58, "band_gap_eV": 0.0, "states_at_fermi_level_per_eV_per_atom": 0.5, "unenhanced_sommerfeld_coefficient_mJ_per_K2_per_mol_of_atoms": 1.17, "density_g_per_cm3": 4.64, "volume_Å3_per_atom": 13.77, "magnetic_order": "none", "dimensions_of_bonding": 3, "is_polar": false, "nearest_neighbours_Å": {"Ti–C": 2.1, "Ti–Zn": 2.86, "Ti–Al": 2.88}, "neighbours": {"Ti1": "3 C at 2.11 Å, 3 Al at 2.88 Å and 9 Ti (3 at 2.90 and 6 at 3.05 Å)", "Ti2": "3 C at 2.10 Å, 3 Zn at 2.86 Å and 9 Ti (3 at 2.90 and 6 at 3.05 Å)", "Zn": "6 Ti at 2.86 Å and 6 Zn at 3.05 Å [anticuboctahedron]", "Al": "6 Ti at 2.88 Å and 6 Al at 3.05 Å [anticuboctahedron]", "C": "6 Ti (3 at 2.10 and 3 at 2.11 Å) [CTi₆ octahedron]"}, "lowest_mixture_of_other_formulas": [{"formula": "Ti2AlC", "space_group": "P6_3/mmc", "share_of_atoms": 0.5, "formation_energy_eV_per_atom": -0.792, "structure_is_from": "the Materials Project"}, {"formula": "Ti3Zn3C", "space_group": "Fd-3m", "share_of_atoms": 0.292, "formation_energy_eV_per_atom": -0.521, "structure_is_from": "the Materials Project"}, {"formula": "Ti3C2", "space_group": "Fddd", "share_of_atoms": 0.208, "formation_energy_eV_per_atom": -0.903, "structure_is_from": "Alexandria"}], "energy_above_that_mixture_meV_per_atom": 33}, "notes_on_the_results": {"notes": ["Through its 3 C, each Ti shares edges with 3 Ti, and corners with 9 Ti (Ti–C–Ti 93 to 180°). That count leaves out Zn and Al.", "The formation energy is relative to ω-Ti (lower in r²SCAN than its usual form), hcp Zn, fcc Al and graphite.", "No lower state came from starting with parallel or opposed spins."]}, "run_times": {"relaxation_and_ground_state": ["The learned potential PET-MAD, first guess at the structure, which DFT may not use (8 atoms): 14 s on 4 vCPUs (AMD EPYC).", "r²SCAN single point, 10 runs (8 atoms): from 8 s to 17 s (both of those: 432 k-points, spin-polarised, light settings) on 4 vCPUs (AMD EPYC), summing to 2.0 min.", "r²SCAN single point, 2 runs (16 atoms, spin-polarised, light settings): 11 s (288 k-points) and 15 s (216 k-points) on 16 vCPUs (AMD EPYC).", "r²SCAN relaxation (8 atoms, 432 k-points, 6 steps): 15 s on 4 vCPUs (AMD EPYC).", "r²SCAN single point with band energies (8 atoms, 507 k-points, bands at 164 k-points): 12 s on 4 vCPUs (AMD EPYC).", "Together these used 18 vCPU-minutes."]}}